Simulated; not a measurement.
{"formula": "C14H30O22S2Zn", "space_group": "P-1", "property": "Bader charges", "method": {"name": "r²SCAN+rVV10, with Bader's analysis of the density", "program": "our DFT code", "known_error": "In our tests on over 100 crystals, our DFT code's and VASP's mean charges of an element differed by 0.01 e in the median, and by about 0.3 e at most, in perchlorates, where our DFT code's match a calculation with all the electrons."}, "notes": ["Sites are numbered by element in the order of the structure's list, and are given only where an element's atoms differ by 0.05 e or more.", "A Bader charge is not an oxidation state: in a salt it's usually smaller, and in an alloy it also counts how the atoms share the space.", "Our own script averages the atoms' charges, and gives any maximum of the density on a bond between two like atoms of a non-metal or metalloid to those atoms.", "The remaining notes are on the crystal's structure and ground state.", "In a crystal of molecules, the gap in r²SCAN+rVV10 was typically 35 to 45% narrower than by G₀W₀ in our tests."], "structure": {"cell": {"a": 6.469, "b": 6.934, "c": 14.426, "alpha": 93.08, "beta": 97.36, "gamma": 102.87}, "sites": [["Zn", "1a", 0, 0, 0], ["H", "2i", 0.0948, 0.0955, 0.1921], ["H", "2i", 0.1003, 0.5225, 0.1317], ["H", "2i", 0.184, 0.7425, 0.2915], ["H", "2i", 0.2155, 0.2969, 0.9237], ["H", "2i", 0.2068, 0.8805, 0.6543], ["H", "2i", 0.2582, 0.3459, 0.0312], ["H", "2i", 0.2196, 0.7181, 0.0193], ["H", "2i", 0.2785, 0.0245, 0.1476], ["H", "2i", 0.3013, 0.8535, 0.9386], ["H", "2i", 0.3571, 0.3927, 0.5594], ["H", "2i", 0.3484, 0.6043, 0.1563], ["H", "2i", 0.42, 0.8719, 0.4404], ["H", "2i", 0.4084, 0.8274, 0.8042], ["H", "2i", 0.4193, 0.3359, 0.3391], ["H", "2i", 0.4103, 0.0544, 0.8192], ["C", "2i", 0.0565, 0.2612, 0.4756], ["C", "2i", 0.1014, 0.3337, 0.6431], ["C", "2i", 0.118, 0.7404, 0.3569], ["C", "2i", 0.1474, 0.2614, 0.3875], ["C", "2i", 0.1649, 0.8161, 0.5245], ["C", "2i", 0.1876, 0.3351, 0.5601], ["C", "2i", 0.2504, 0.8132, 0.4402], ["O", "2i", 0.0372, 0.2003, 0.3105], ["O", "2i", 0.1215, 0.007, 0.1428], ["O", "2i", 0.1451, 0.4269, 0.8225], ["O", "2i", 0.1776, 0.7992, 0.9698], ["O", "2i", 0.2533, 0.2401, 0.9822], ["O", "2i", 0.2336, 0.5456, 0.1052], ["O", "2i", 0.2953, 0.8953, 0.6029], ["O", "2i", 0.3556, 0.3318, 0.3985], ["O", "2i", 0.4063, 0.6154, 0.7348], ["O", "2i", 0.4146, 0.2773, 0.762], ["O", "2i", 0.4529, 0.9441, 0.8496], ["S", "2i", 0.2759, 0.4182, 0.7483]], "relaxed_in": "r²SCAN+rVV10", "starting_structure": "a measured one from the Crystallography Open Database"}, "values": {"mean_charges_e": {"Zn": 1.44, "H": 0.53, "C": 0.29, "O": -1.29, "S": 3.38}, "charges_of_unlike_sites_e": {"H1": 0.63, "H2": 0.64, "H3": 0.1, "H4": 0.63, "H5": 0.64, "H6": 0.64, "H7": 0.64, "H8": 0.64, "H9": 0.64, "H10": 0.12, "H11": 0.63, "H12": 0.11, "H13": 0.63, "H14": 0.66, "H15": 0.63, "C1": 0.01, "C2": -0.18, "C3": -0.01, "C4": 1.64, "C5": 0.61, "C6": 0.0, "C7": 0.0, "O1": -1.25, "O2": -1.25, "O3": -1.41, "O4": -1.26, "O5": -1.24, "O6": -1.24, "O7": -1.2, "O8": -1.23, "O9": -1.41, "O10": -1.41, "O11": -1.24}, "mean_basin_volumes_Å3": {"Zn": 8.8, "H": 2.6, "C": 9.3, "O": 17.7, "S": 5.2}}, "ground_state": {"method": "r²SCAN+rVV10", "program": "our DFT code", "energy_above_hull_meV_per_atom": 94, "magnetic_order": "none"}, "notes_on_the_results": {"notes": ["The remaining notes are on the crystal's structure and ground state.", "Its volume ends 7% smaller than in the measured structure from which it began. The calculation leaves out thermal and zero-point expansion."]}, "run_times": {"this_property": ["Our DFT code, r²SCAN+rVV10 single point with Bader charges (69 atoms, 72 k-points): 74 s on 16 vCPUs (Intel Xeon)."]}}